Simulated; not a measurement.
{"formula": "V3Ir4Zn", "space_group": "P4/mmm", "property": "magnetic ground state among collinear orders", "method": {"name": "r²SCAN", "program": "dft", "known_error": "On metals of V to Ni other than oxides and halides in our tests, it told rightly whether a magnet has a net moment or is an antiferromagnet in 82 of 96, made strong magnets' net moments 14% too large on average, and gave moments to 13 of 22 that have no magnetic order. Its competing phases and elements may have used any of our builds. Put on one zero, their energies agreed within 0.13 meV per atom in nine of ten, but about one magnetic run in fifty ended in another state."}, "notes": ["The moments are spins alone, and a site's is that within a sphere whose radius is about 0.4 of its atom's shortest bond.", "A label such as V1 counts that element's sites, in the structure's order.", "The values with spin–orbit coupling rest on a further run, with no atom moved and the spins started along c. All the others leave it out.", "Plain r²SCAN's moments in the antiferromagnetic metals that we tested were about right where the measured ones are large, but 1 to 2 μB too high where those are about 2 μB or less. Plain r²SCAN also gives moments, small or large, to many metals that have no magnetic order."], "caution": "Some of these results are doubtful; see the notes after them.", "structure": {"cell": {"a": 2.794, "c": 14.092}, "sites": [["V", "1a", 0, 0, 0], ["V", "2g", 0, 0, 0.2551], ["Ir", "2h", 0.5, 0.5, 0.1246], ["Ir", "2h", 0.5, 0.5, 0.3719], ["Zn", "1b", 0, 0, 0.5]], "relaxed_in": "r²SCAN", "starting_structure": "a calculated one from the Alexandria database"}, "values": {"magnetic_order": "antiferromagnetic", "kind_of_order_is_decided_in_this_method": false, "net_moment_μB_per_formula_unit": 0.0, "site_moments_μB": {"V1": [0.77, -0.77], "V2": [0.71, -0.71]}, "with_spin_orbit": {"sizes_of_spin_moments_μB": {"V": 0.72}}, "without_it_on_the_same_k_points": {"sizes_of_spin_moments_μB": {"V": 0.73}}, "list_of_orders": [{"order": "spins opposed in none of the V1–V1 pairs at 2.80 Å, none of the V1–V2 pairs at 3.59 Å and all of the V2–V2 pairs at 6.89 Å", "energy_meV_per_magnetic_atom": -1.0}, {"order": "spins opposed in none of the V1–V1 pairs at 2.80 Å, half of the V1–V2 pairs at 3.59 Å and all of the V2–V2 pairs at 6.89 Å", "energy_meV_per_magnetic_atom": -0.9}, {"order": "spins opposed in none of the V1–V1 pairs at 2.80 Å, all of the V1–V2 pairs at 3.59 Å and all of the V2–V2 pairs at 6.89 Å", "energy_meV_per_magnetic_atom": -0.8}, {"order": "the ground state's order (spins opposed in 1/4 of the V1–V1 pairs at 2.80 Å, none of the V1–V2 pairs at 3.59 Å and none of the V2–V2 pairs at 6.89 Å)", "energy_meV_per_magnetic_atom": -0.5}, {"order": "parallel spins", "energy_meV_per_magnetic_atom": 0}]}, "ground_state": {"method": "r²SCAN", "program": "dft", "energy_above_hull_meV_per_atom": 25}, "notes_on_the_results": {"notes": ["By their coarse meshes of k-points, the list's energies can be several meV off.", "The magnetic order is undecided, since the lowest states are too close to rank with confidence. One of them has a net moment of 0.9 μB per formula unit, and the values are for another. Spins are opposed in 1/4 of the V1–V1 pairs at 2.79 Å and in 1/4 of the V2–V2 pairs at 2.79 Å. The spins form (100) layers 2.8 Å apart, two up and two down.", "This is the lowest state found from 15 collinear starts. The list's distances and energies, per V, are from rougher runs with fewer k-points, on the structure relaxed from parallel spins. With the two compared states relaxed and with the full k-points, this state lies 2.7 meV per V below parallel spins. The order that is lowest in the list has no final run to set against this one, so the pattern of the opposed spins is in doubt. The list leaves out further states, from −0.5 up.", "In its magnetic order, a distortion strains the crystal by up to 0.2% and shifts atoms by up to 0.03 Å, which is averaged out in the structure that is given."]}}